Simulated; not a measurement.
{"formula": "BaZnOSe", "space_group": "Cmcm", "property": "large polarons", "method": {"name": "r²SCAN, by Fröhlich's model and Feynman's solution of it, from the band masses, the Born charges and the vibrations at Γ", "program": "dft", "known_error": "In our tests on six simple semiconductors and halides, the electrons' coupling lay within 20% of the value that follows from measurements in five (listed by Devreese, arXiv:cond-mat/0004497) and was half of it in CuCl (whose measured phonon we took from memory), and holes, edges of d or f bands and compounds of Pb, Bi or Po weren't tested."}, "notes": ["Spin–orbit coupling is left out. Where an edge is made of the levels of Se, other than s levels, it can change that carrier's mass severalfold, and the other values change with the mass.", "Masses are in electron masses, at the polar phonons' energy from each band edge, and α is the Fröhlich coupling. The model leaves out short-range forces, which can trap a carrier whatever its α.", "Here k is in the reciprocal vectors of the cell that is given.", "The remaining notes are on the crystal's structure and ground state.", "The gap of an oxide of Zn, Cd, In or tetravalent Sn in r²SCAN is often half the real one."], "caution": "Some of these results are doubtful; see the notes after them.", "structure": {"cell": {"a": 4.082, "b": 13.255, "c": 6.187}, "sites": [["Ba", "4c", 0, 0.3977, 0.25], ["Zn", "4c", 0, 0.0932, 0.25], ["O", "4a", 0, 0, 0], ["Se", "4c", 0, 0.6934, 0.25]], "relaxed_in": "r²SCAN", "starting_structure": "a calculated one from the Open Quantum Materials Database"}, "values": {"electron_frohlich_coupling": null, "electron_polaron_binding_meV": null, "electron_polaron_mass_m_e": null, "hole_frohlich_coupling": 2.66, "hole_polaron_binding_meV": 85, "hole_polaron_mass_m_e": 1.5, "mean_longitudinal_polar_phonon_meV": 31}, "ground_state": {"method": "r²SCAN", "program": "dft", "energy_above_hull_meV_per_atom": 25, "magnetic_order": "none"}, "notes_on_the_results": {"notes": ["ε∞ is 5.17 and ε₀ is 19.0, and 1/ε∞ − 1/ε₀, as a mean over directions, is 0.140. The longitudinal polar modes that screen most lie between 16 and 65 meV. One mean stands for them only roughly.", "Electrons, at Γ: the conductivity mass is 0.23, and α uses ⟨√m⟩² = 0.24. Summed over the polar modes, α is 1.52, and with a mean phonon of 30 meV the length √(ħ/2mω) is 22.9 Å. The polaron is bound by 47.0 meV, and its mass is 0.31. None of these numbers for the electrons counts as a value, since in r²SCAN another valley at the zone-boundary point k = (0, 1, 0), or a flat stretch of the band, lies within 0.05 eV of their edge, and the model leaves that out.", "Holes, at Γ: the conductivity mass is 0.65, and α uses ⟨√m⟩² = 0.81. Summed over the polar modes, α is 2.66, and with a mean phonon of 31 meV the length √(ħ/2mω) is 12.4 Å. The polaron is bound by 85.5 meV, and its mass is 1.5. With the band's anisotropy, the coupling is taken to add to the polaron's mass as α = 3.63 would in a round band. By direction and band, the masses run from about 0.28 to 1.8 or more, so one mass stands for them only roughly."]}, "run_times": {"this_property": ["r²SCAN DFPT Γ-point phonons, permittivity and Born charges with their ground state (8 atoms, 120 k-points, further k-points of its own for the field's response): 37 s on 16 vCPUs (AMD EPYC).", "r²SCAN DFPT Γ-point phonons with their ground state (8 atoms, 384 k-points): 39 s on 16 vCPUs (AMD EPYC).", "r²SCAN single point with band energies, 4 runs (8 atoms, 72 k-points): from 7 s (bands at 4 k-points) to 13 s (bands at 56 k-points) on 4 vCPUs (AMD EPYC), summing to 35 s.", "Together these used 23 vCPU-minutes."]}}